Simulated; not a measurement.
{"series": "Crystals of M(C12H15Si)(cod) (C12H15Si is C[Si](C)(C)[c-]1ccc2ccccc21; cod is C1CC=CCCC=C1)", "what_changes": "the metal M, or the crystal's form", "about": "These values are gathered from the members' own records, and the series may have further members that aren't given here. A pair of members is compared in the methods that have both. The methods disagree on it if two put it in opposite orders, each by more than any stated margin, and it's otherwise too close to tell if one is within that margin. Signs are counted likewise. A percentage is null where the mean size is within the margin. Agreement between methods doesn't show that they're right.", "quantities": [{"quantity": "the static energy of sublimation, in kJ/mol", "methods_and_checks": ["Plane-wave PAW DFT in VASP 6.6.1, at 520 eV, without spin–orbit coupling. rev-vdW-DF2 relaxed the crystal, with its cell and in its starting symmetry unless a mode at Γ proved clearly unstable, and the free molecule. r²SCAN-D4, r²SCAN+rVV10 and, in all but the dearest crystals, PBE0-D4 are single points on those structures. The compound is taken to stay this crystal and to evaporate whole: melting, other crystal forms, the loss of a ligand and decomposition weren't calculated, so a value doesn't show that it can be sublimed. In a check against measurements, rev-vdW-DF2 met our marks for enthalpies and temperatures, but missed our mark for changes between like compounds. They're mostly halides, carbonyls, cyclopentadienyls and β-diketonates, with no amide or alkoxide. Some vibrations, single points and gases' shapes were redone after its first scores. On 69 measured crystals the enthalpy's mean error was 13% in rev-vdW-DF2, 13% in r²SCAN-D4, 19% in r²SCAN+rVV10 and 11% in PBE0-D4, with biases of +8%, +3%, +17% and +3%. Part of that is the measurements', as two of one compound differ by 13% on average, in the 39 that have several. In rev-vdW-DF2 the change between 92 like pairs was off by 14 kJ/mol (81% of its mean size), with the right sign in 40 of the 53 changes of 10 kJ/mol or more. On 29, the kelvins at which a measured pressure is reached were off by 8%, 12%, 8% and 12%, in that order of methods, and the pressures by a mean 1.0, 1.6, 1.0 and 1.7 powers of ten. For the 16 metal-organics, hypothetical packings included, log10 of the calculated pressure over the measured one averaged +1.2, +1.9, +0.1 and +2.4, and 9 M(acac)3's entropies of sublimation were 12 to 20% too high, which r²SCAN+rVV10's high enthalpies offset. Hypothetical packings were off by 24% in 25 enthalpies and 15% in 6 temperatures, in rev-vdW-DF2. The worst temperature, ZrBr4's, was off by -44%."], "members": [{"member": "Co(C12H15Si)(cod) in Pbca, COD 4333988", "rev-vdW-DF2": 124.1, "r²SCAN-D4": 110.9, "r²SCAN+rVV10": 127.3}, {"member": "Rh(C12H15Si)(cod) in Pbca, hypothetical, packed as its analogue in COD 4333988", "rev-vdW-DF2": 127.0, "r²SCAN-D4": 115.5, "r²SCAN+rVV10": 130.4, "PBE0-D4": 113.9}, {"member": "Ir(C12H15Si)(cod) in Pbca, hypothetical, packed as its analogue in COD 4333988", "rev-vdW-DF2": 129.5, "r²SCAN-D4": 117.5, "r²SCAN+rVV10": 132.8, "PBE0-D4": 116.5}], "agreement": {"margin": 2.0, "all methods": {"on_each_member's_sign": {"agree": 3, "disagree": 0}, "on_each_pair's_order": {"agree": 2, "disagree": 0, "too_close_to_tell": 1}}, "r²SCAN-D4 against rev-vdW-DF2": {"on_each_member's_sign": {"agree": 3, "disagree": 0}, "on_each_pair's_order": {"agree": 2, "disagree": 0, "too_close_to_tell": 1}, "mean_difference": -12.2, "mean_absolute_difference_as_percent_of_the_mean_size": 9.6, "mean_absolute_difference_in_changes_between_members_as_percent_of_their_mean_size": 31.5}, "r²SCAN+rVV10 against rev-vdW-DF2": {"on_each_member's_sign": {"agree": 3, "disagree": 0}, "on_each_pair's_order": {"agree": 3, "disagree": 0}, "mean_difference": 3.3, "mean_absolute_difference_as_percent_of_the_mean_size": 2.6, "mean_absolute_difference_in_changes_between_members_as_percent_of_their_mean_size": 3.7}, "PBE0-D4 against rev-vdW-DF2": {"on_each_member's_sign": {"agree": 2, "disagree": 0}, "on_each_pair's_order": {"agree": 1, "disagree": 0}, "mean_difference": -13.0, "mean_absolute_difference_as_percent_of_the_mean_size": 10.2, "mean_absolute_difference_in_changes_between_members_as_percent_of_their_mean_size": 4.0}}}]}